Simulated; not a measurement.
{"property": "capture of carriers at a defect's level", "host": "polar orthorhombic HfO₂", "formula": "HfO2", "space_group": "Pca2_1", "defect": "C on a site of O", "symbol": "C_O", "level": "(-1/-2)", "lies_on": "site 2 of O's 2 kinds (4 Hf at a mean 2.18 Å in the crystal)", "series": ["Capture at the levels of C_O in polar orthorhombic HfO₂", "Capture at the (-1/-2) level of C_O in polar orthorhombic HfO₂, alone and with a neighbouring defect", "Capture at the (-1/-2) level of defects on a site of O in polar orthorhombic HfO₂", "Capture at the (-1/-2) level of C on an anion's site, in several hosts"], "method": "Every value is calculated by DFT, and not measured, in our plane-wave PAW DFT code. Each is under its method's name: the screened hybrid HSE06; DD-r²SCAN, which is r²SCAN with a share of 1/ε∞ = 0.212 of unscreened exact exchange; the middle-range hybrid HISS; or plain r²SCAN, whose gap is too narrow. The cell has 144 sites, on r²SCAN's lattice, with one mean-value k-point and smooth cutoffs centred on 510 eV (HSE06 and HISS) and 540 eV (DD-r²SCAN and r²SCAN). Each charge's start came from a search of many sites, shapes and spins in r²SCAN and HSE06, on an earlier build. HSE06 relaxed those starts. To find two states that a downhill path joins, one charge's structure is then given the other charge and relaxed. Each method relaxed both states at those spins, and followed each along the line through the minima, with closed shells kept unpolarised. Lower electronic states were searched for at both minima's structures, and not at the other points. The points take a looser SCF tolerance than the default, which moved a test's energy by under 0.2 meV. Where the carrier leaves its orbital on the defect, the difference of the two curves is extended as a straight line. Levels have Kumagai and Oba's correction (Phys. Rev. B 89, 195205), and count from that method's own band edges. The ions beyond the cell are added, as a second vibration that a point charge displaces, to the relaxation energies, Huang–Rhys factors, light, barriers and cross-sections. Cross-sections follow Alkauskas, Yan and Van de Walle (Phys. Rev. B 90, 075202), on each method's anharmonic curves. All take HSE06's electron–phonon coupling with the bands within 26 meV of the edge, uncorrected for the cell's charge, and a point charge's Sommerfeld factor at HSE06's harmonic mean mass. That analysis is by our own code. There is no spin–orbit coupling, dispersion term, vibrational entropy or narrowing of the gap by vibrations.", "lab_check": {"result": "This kind missed most of the marks that were set before it was compared with measurements. Only its levels passed. The figures are HSE06's, mostly for Si, Ge and GaN, and no gate oxide or silicon nitride was checked.", "levels": "Passed in HSE06 and DD-r²SCAN, and missed in the other two. 55 of 57 were found, and missed by 0.13 eV on average (10% of the gap), and by up to 0.67. DD-r²SCAN's missed by 0.13, HISS's by 0.18 and r²SCAN's by 0.28. Differences within a host missed by 0.14 eV, which is 90% of their mean size, though those over 0.2 eV had the right sign in 93% of pairs. The only three in oxides (Ga₂O₃ and ZnO) were all about 0.4 eV too shallow (34 to 71% of their depth). HSE06's gaps of GaN and AlN are 8% too narrow, and the other hybrids' 5 to 16% too wide. Oxides' gaps may be further off.", "relaxation_energies": "Missed. 20 were too large by 0.17 eV on average (53% of the measured mean), as an offset and not a factor, and the other hybrids' were larger still. In GaN about 0.07 eV of that comes from how the measured ones are defined. Changes within a host were good to 28%, and those over 0.1 eV had the right sign in 96% of pairs. Ten phonon energies were 37% too low, largely as they leave out the ions beyond the cell.", "light": "Missed. All 16 energies were too low, by 0.45 eV on average (17%; DD-r²SCAN's missed by 12% and HISS's by 11%) and by up to 1.3 in ZnO, though changes over 0.2 eV within a host all had the right sign. Ten widths in GaN were within 11% on average, but their order was unreliable.", "cross_sections": "Missed badly. 30 of 44 got a value. The 16 that release under three times their relaxation energy were off by a median factor of 10, and by up to 10⁵. The other 14 were off by a median factor of about 6,000, and by up to 10¹⁰ or more, nearly all too low, as were all 7 at attractive centres.", "barriers": "Missed. The cross-sections' own had a value for only 11, which missed by 0.02 eV on average, or as much as their size. Of the 16 classical barriers on the curves, 8 were under 0.1 eV, and the rest were 0.12 to 2.3 eV. So a high barrier or a small cross-section here doesn't show that the real capture is slow."}, "known_error": "A random sample, of 69 levels of 25 defects, was repeated in HSE06 in a cell about twice as large, at one k-point. In gaps over 2 eV the levels moved by 0.3% of the gap on average, the relaxation energies by 1.5% of their mean and the barriers by 5% of theirs. In narrower gaps those were 1.3%, 7% and 27%, the last mostly in a few cases. Cross-sections typically moved under twofold, but at worst by over 10⁵ (in Ge). By the later, fuller set of those repeats, about one in nine distances between the minima, and one in seven Huang–Rhys factors, moved by 10% or more. Searching 26 crossings in all coordinates changed their barriers by about 20% of their mean, and lowered 5 by over 0.1 eV. In a small cell, VASP's HSE06 repeated 172 sums of the two relaxation energies to 0.3% of their mean in the wider gaps, and to 0.5% in the narrower. In one more it ended in another electronic state, and was 55% higher. A barrier that rests on an extended curve is rough. Searching 61 defects again, with three times the random moves, found a lower state at 7 of their 183 stable charges (4%).", "definitions": "Q is the mass-weighted distance along the straight line from the higher charge's minimum (x = 0) to the lower's (x = 1). A charge's relaxation energy is its energy at the other's structure above its own minimum. Its phonon energy is from the cell's curvature along Q about that minimum, and its Huang–Rhys factor counts the phonons in its relaxation. A barrier on the curves is the least classical energy at which the two states meet, with the carrier at its band's edge. Tunnelling or a crossing off the line can make a real activation energy far lower, and a repulsive centre's field adds to it. Marcus's is (released − λ)²/4λ, for the mean relaxation energy λ, where the two are within twofold. A capture is inverted if it releases more than the final charge's relaxation energy. Light's energies are vertical ones, between the level and that band's edge. They're given where they lie in the gap and both charges keep the carrier on the defect, and don't show that it glows. A width is at half height, for a Gaussian. It takes one vibration along the line for all those in the cell, and so is narrower than they would give wherever soft and stiff ones both take part. A cross-section is for direct capture by many phonons alone, into one final structure, and is the coefficient over √(3kT/m), with the density-of-states mass. It leaves out capture through excited or hydrogen-like states, other vibrations, Auger capture and light, so a real one can be far larger. The carrier is taken to be in its band, though many oxides trap holes by themselves. A host's atom between the sites, with an empty site beside it, has sometimes just swung aside by about 1 Å, with its bonds whole. A small v is a vacancy.", "band_gap_eV": {"HSE06": 6.09, "DD-r²SCAN": 6.88, "HISS": 6.97, "r²SCAN": 4.94}, "level_above_valence_band_eV": {"HSE06": 3.1, "DD-r²SCAN": 3.59, "HISS": 3.81, "r²SCAN": 2.37}, "distance_between_the_minima_u½Å": {"HSE06": 3.02, "DD-r²SCAN": 3.02, "HISS": 3.02, "r²SCAN": 2.97}, "longest_move_of_an_atom_Å": {"HSE06": 0.11, "DD-r²SCAN": 0.11, "HISS": 0.11, "r²SCAN": 0.11}, "part_of_each_relaxation_energy_from_ions_beyond_the_cell_eV": 0.29, "states": [{"charge": -1, "net_spin_μB": 1, "structure_in_HSE06": "One C lies on a 4-fold site of O, with 4 Hf at 2.13 to 2.21 Å and 4 O at 2.52 to 2.74 Å.", "relaxation_energy_eV": {"HSE06": 1.05, "DD-r²SCAN": 1.08, "HISS": 1.12, "r²SCAN": 0.98}, "phonon_energy_meV": {"HSE06": 26, "DD-r²SCAN": 27, "HISS": 28, "r²SCAN": 26}, "Huang_Rhys_factor": {"HSE06": 32.0, "DD-r²SCAN": 33.0, "HISS": 34.0, "r²SCAN": 30.0}}, {"charge": -2, "net_spin_μB": 0, "structure_in_HSE06": "One C lies on a 4-fold site of O, with 4 Hf at 2.07 to 2.12 Å and 3 O at 2.62 to 2.65 Å.", "relaxation_energy_eV": {"HSE06": 1.08, "DD-r²SCAN": 1.11, "HISS": 1.16, "r²SCAN": 1.02}, "phonon_energy_meV": {"HSE06": 27, "DD-r²SCAN": 28, "HISS": 29, "r²SCAN": 27}, "Huang_Rhys_factor": {"HSE06": 32.0, "DD-r²SCAN": 33.0, "HISS": 34.0, "r²SCAN": 31.0}}], "electron_capture": {"reaction": "C_O(-1) + e⁻ → C_O(-2)", "centre": "repulsive", "energy_released_eV": {"HSE06": 2.99, "DD-r²SCAN": 3.29, "HISS": 3.16, "r²SCAN": 2.57}, "Marcus's_barrier_eV": {"HSE06": 0.87, "DD-r²SCAN": 1.1, "HISS": 0.89, "r²SCAN": 0.61}, "emitted_light_eV": {"HSE06": 1.9, "DD-r²SCAN": 2.17, "HISS": 2.0, "r²SCAN": 1.55}, "its_width_at_0_K_eV": {"HSE06": 0.5, "DD-r²SCAN": 0.5, "HISS": 0.51, "r²SCAN": 0.49}, "absorbed_light_that_frees_the_carrier_eV": {"HSE06": 4.03, "DD-r²SCAN": 4.37, "HISS": 4.28, "r²SCAN": 3.54}, "direct_multiphonon_cross_section_at_300_K_cm²": {"HSE06": "under 1e-24", "DD-r²SCAN": "under 1e-24", "HISS": "under 1e-24", "r²SCAN": 2.9e-23}, "in_HSE06": {"coupling_eV_per_u½Å": 0.0093, "coupling_taken_at": "C_O(-2)", "Sommerfeld_factor_at_300_K": 0.011}}, "hole_capture": {"reaction": "C_O(-2) + h⁺ → C_O(-1)", "centre": "attractive", "energy_released_eV": {"HSE06": 3.1, "DD-r²SCAN": 3.59, "HISS": 3.81, "r²SCAN": 2.37}, "barrier_rests_on_an_extended_curve_in": "HSE06, DD-r²SCAN, HISS and r²SCAN", "Marcus's_barrier_eV": {"HSE06": 0.97, "DD-r²SCAN": 1.42, "HISS": 1.56, "r²SCAN": 0.47}, "emitted_light_eV": {"HSE06": 2.05, "DD-r²SCAN": 2.51, "HISS": 2.69, "r²SCAN": 1.39}, "its_width_at_0_K_eV": {"HSE06": 0.48, "DD-r²SCAN": 0.49, "HISS": 0.5, "r²SCAN": 0.47}, "absorbed_light_that_frees_the_carrier_eV": {"HSE06": 4.18, "DD-r²SCAN": 4.7, "HISS": 4.97, "r²SCAN": 3.39}, "doubts_on_the_cross_section": "An attractive centre often captures much faster through its hydrogen-like states.", "direct_multiphonon_cross_section_at_300_K_cm²": {"HSE06": 3.6e-24, "DD-r²SCAN": "under 1e-24", "HISS": "under 1e-24", "r²SCAN": 2e-19}, "in_HSE06": {"coupling_eV_per_u½Å": 0.0072, "coupling_taken_at": "C_O(-1)", "Sommerfeld_factor_at_300_K": 21.0, "coefficient_at_300_K_cm³_per_s": 2.2e-17, "cross_section_cm²": {"150 K": "under 1e-24", "450 K": 9.7e-23}, "its_activation_energy_near_300_K_eV": 0.18}}, "agreement_between_methods": {"the_level_lies": {"in the gap's upper half": "HSE06, DD-r²SCAN and HISS", "in the gap's lower half": "r²SCAN"}, "the_lower_barrier_on_the_curves_is": {"the electron's": "HSE06, DD-r²SCAN and HISS", "the hole's": "r²SCAN"}, "the_electron's_capture_is": {"inverted": "HSE06, DD-r²SCAN, HISS and r²SCAN"}, "the_hole's_capture_is": {"inverted": "HSE06, DD-r²SCAN, HISS and r²SCAN"}, "range_of_λ_among_the_hybrids_as_percent_of_its_mean": 7}, "atoms_in_HSE06": {"orbital_that_takes_the_carrier": "By Löwdin's projections at x = 0.5 and one k-point, which can make like atoms differ, it has 51% on C1 (mostly p), 10% on Hf2 (mostly d), 7% on Hf4 (mostly d) and 5% on Hf3 (mostly d), and 2% on the half of the atoms that is furthest from the defect.", "bonds_and_near_distances_that_change_most_Å_from_-1_to_-2": ["Hf2–C1 2.191 → 2.096", "Hf4–C1 2.213 → 2.120", "Hf4–O7 2.085 → 2.170", "O6–Hf1 2.174 → 2.257", "Hf3–C1 2.196 → 2.124", "Hf3–O5 2.120 → 2.188"], "columns": "atom | place at x = 0, in Å from the defect's middle | move to x = 1, in Å | moments at x = 0 and 1, in μB | Bader charges likewise", "nearest_atoms": ["C1 | 0.00 0.00 0.00 | 0.00 0.06 0.01 | 0.52 0.00 | -1.59 -1.94", "Hf1 | 1.46 -0.90 -1.27 | -0.07 0.05 0.04 | 0.04 0.00 | 2.66 2.62", "Hf2 | 1.09 1.45 1.23 | -0.05 -0.05 0.02 | 0.10 0.00 | 2.67 2.60", "Hf3 | -1.58 -0.90 1.23 | 0.09 0.06 -0.01 | 0.05 0.00 | 2.67 2.63", "Hf4 | -1.18 1.44 -1.20 | 0.04 -0.07 -0.02 | 0.08 0.00 | 2.69 2.64", "O1 | -0.14 0.07 2.52 | -0.02 0.01 0.11 | 0.06 0.00 | -1.38 -1.39", "O2 | -0.14 0.09 -2.53 | 0.00 0.01 -0.11 | 0.06 0.00 | -1.38 -1.40", "O3 | -0.65 2.53 0.54 | 0.01 0.03 -0.03 | 0.00 0.00 | -1.38 -1.38", "O4 | -2.69 0.51 -0.01 | 0.00 0.02 -0.01 | 0.01 0.00 | -1.40 -1.40", "O5 | -3.31 -1.90 0.52 | 0.04 0.00 -0.01 | 0.00 0.00 | -1.39 -1.39", "O6 | 3.23 -1.91 -2.01 | -0.02 0.00 -0.01 | 0.00 0.00 | -1.38 -1.39", "O7 | -2.08 3.15 -1.97 | -0.01 0.01 -0.01 | 0.01 0.00 | -1.39 -1.39"]}, "curves_in_HSE06": {"columns": "x | Q in u½Å | the cell's energy in eV above its own minimum, of C_O(-1) | of C_O(-2). Brackets mark a point that the curve leaves out, as one charge's electrons are changing their state there or before it, and a dash one that wasn't obtained.", "points": ["-1.88 | -5.68 | 2.595 | 5.865", "-1.37 | -4.15 | 1.397 | 4.156", "-0.90 | -2.71 | 0.598 | 2.729", "-0.43 | -1.30 | 0.139 | 1.591", "0.00 | 0.00 | 0.000 | 0.792", "0.25 | 0.76 | 0.047 | 0.450", "0.50 | 1.51 | 0.189 | 0.202", "0.75 | 2.27 | 0.425 | 0.051", "1.00 | 3.02 | 0.752 | 0.000", "1.42 | 4.28 | (1.432) | 0.144", "1.84 | 5.58 | – | 0.606", "2.28 | 6.88 | – | 1.406", "2.72 | 8.24 | – | 2.606"]}, "host_crystal": {"primitive_cell_Å": ["0.0000 5.0301 0.0000", "0.0000 0.0000 5.0588", "5.2461 0.0000 0.0000"], "supercell_matrix": [[-2, 1, -1], [1, -2, -1], [-1, -2, 1]], "nearest_image_Å": 12.4, "means_over_directions_in_r²SCAN": {"optical_permittivity": 4.71, "static_permittivity": 21.6, "mean_longitudinal_optical_phonon_meV": 81}, "masses_of_one_band_and_valley_in_HSE06": {"electron": {"density_of_states": 1.9, "harmonic_mean": 1.8}, "hole": {"density_of_states": 3.5, "harmonic_mean": 1.9}}}, "run_times": ["HSE06 relaxation and search for lower electronic states in our DFT code, 3 runs (144 atoms): 29 to 35 s each on one H100.", "HSE06 in our DFT code: both charges' relaxations, the points of both curves, and the searches for lower electronic states (144 atoms): 278 s on one H100.", "HSE06 relaxation of the perfect supercell, and band edges in the primitive cell, in our DFT code (144 atoms): 20 s on one H200.", "HSE06 electron–phonon couplings with the band edges in our DFT code (144 atoms): 211 s on one H100.", "DD-r²SCAN in our DFT code: both charges' relaxations, the points of both curves, and the searches for lower electronic states (144 atoms): 354 s on one H100.", "DD-r²SCAN relaxation of the perfect supercell, and band edges in the primitive cell, in our DFT code (144 atoms): 23 s on one H200.", "HISS in our DFT code: both charges' relaxations, the points of both curves, and the searches for lower electronic states (144 atoms): 378 s on one H100.", "HISS relaxation of the perfect supercell, and band edges in the primitive cell, in our DFT code (144 atoms): 46 s on one H200.", "r²SCAN in our DFT code: both charges' relaxations, the points of both curves, and the searches for lower electronic states (144 atoms): 1,289 s on 32 vCPUs (AMD EPYC 9755).", "r²SCAN relaxation of the perfect supercell, and band edges in the primitive cell, in our DFT code (144 atoms): 34 s on 32 vCPUs (AMD EPYC)."]}